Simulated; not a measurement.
{"formula": "SrRuO3", "space_group": "I4/mcm", "property": "orbital make-up of the electronic states", "method": {"name": "r²SCAN, with Löwdin's projections of the states", "program": "our DFT code", "known_error": "In our tests on 61 crystals, our DFT code and VASP agreed within 0.05 eV on a centre and 1 point on a share nine times in ten, but another choice of orbitals often changes a share by 10 to 60% of itself, and typically moves a centre by 0.1 eV, or by 0.3 for an early metal's d and 0.7 for a metal's p."}, "notes": ["Our DFT code projects the states on free atoms' orbitals, made orthogonal by Löwdin's method, and our own script averages over energy, so counts and shares are approximate.", "A shell's centre is the mean energy of the middle 80% of its filled states, over all its element's atoms, and its marks are the means around their 10% and 90% points. Its count includes its share of the bonds, so a formally empty shell has one too.", "What a shell has below the lowest energy that is counted, as in the 2s bands of N, O and F, is left out, so its count can be short.", "Energies are from the Fermi level, and states are counted down to −12 eV. A shell may have gaps between its marks, so its centre is a mean and needn't be a level. Weight in a distant band can pull a mark far out, and the centre too.", "Densities of states are of both spins, and are converged to about 5%, except beside narrow peaks and in dips. Those at the Fermi level are averaged over about 0.1 eV, so beside a steep edge they take in its tail.", "The rest of the states lies in shells that aren't named, such as most elements' outer s, or in no orbital, as between the atoms. Most metals' empty p shells aren't projected on, so their neighbours' counts and shares take in part of that weight.", "The empty d shell of Sr is projected on for the shares, and not for the counts.", "The d shell of Sr is wide enough to take in part of the neighbours' states, so its weight at the Fermi level can be too high.", "The remaining notes are on the crystal's structure and ground state.", "A real form can lie above another if it is made at high pressure or temperature. DFT can also misrank two forms, as r²SCAN puts rutile above anatase, and hcp Co above bcc.", "Without a U, r²SCAN can turn an insulating oxide or halide with moments into a metal.", "r²SCAN can give a metal moments that are too large, or that the real one lacks, and can choose the wrong order."], "caution": "The crystal's structure or ground state is in some doubt; see the notes after the results.", "values": {"filled_shells": {"Ru 4d": {"electrons_per_atom": 5.9, "centre_eV": -4.2, "lower_mark_eV": -7.4, "upper_mark_eV": -0.7}, "O 2p": {"electrons_per_atom": 5.0, "centre_eV": -4.49, "lower_mark_eV": -7.1, "upper_mark_eV": -2.0}}, "states_at_the_fermi_level_per_eV_per_atom": 0.23, "mean_states_per_eV_per_atom_in_ranges_from_the_fermi_level": {"−1.5 to 0 eV": 0.4, "−0.3 to 0 eV": 0.2, "0 to 0.3 eV": 0.31, "0 to 1.5 eV": 0.36}, "shares_at_the_fermi_level_percent": {"Ru 4d": 66, "O 2p": 30, "Sr 4d": 2, "the rest": 2}, "states_at_the_fermi_level_per_eV_per_atom_of_its_element": {"Sr 4d": 0.022, "Ru 4d": 0.74, "O 2p": 0.11}}, "structure": {"cell": {"a": 5.515, "c": 7.977}, "sites": [["Sr", "4b", 0, 0.5, 0.25], ["Ru", "4c", 0, 0, 0], ["O", "4a", 0, 0, 0.25], ["O", "8h", 0.2054, 0.7054, 0]], "relaxed_in": "r²SCAN", "starting_structure": "a calculated one from the Materials Project"}, "ground_state": {"method": "r²SCAN", "program": "our DFT code", "energy_above_hull_meV_per_atom": 6, "magnetic_order": "ferromagnetic"}, "notes_on_the_results": {"notes": ["Within 1.5 eV of the Fermi level the density of states, per eV and atom and averaged over about 0.1 eV, is highest (0.73) at −1.05 eV. It stays above half of that from −1.33 to −0.63 eV. Within 1.5 eV of the Fermi level it is lowest (0.17) at +1.40 eV.", "The remaining notes are on the crystal's structure and ground state.", "The crystal lies 6 meV per atom above another structure of this formula, one from the Materials Project in space group Pnma.", "The Ru ions lie on a symmetry axis and, by a rough count from the net moment, may have their d level partly filled, and no run started from a Jahn–Teller distortion that alternates from ion to ion. So r²SCAN could have missed a gap that needs such a distortion, or an order of the orbitals or charges.", "The ground state leaves out spin–orbit coupling, which is strong on Ru, and can change or remove the moments, and with them the order and any gap."]}, "run_times": {"this_property": ["Our DFT code, r²SCAN single point with density of states, 2 runs (10 atoms, 9×9×9 k-mesh, 17×17×17 k-mesh for the density of states, spin-polarised): 37 to 50 s each on 16 vCPUs (AMD EPYC).", "Of these, the runs added for the analysis of the shells used 9.9 vCPU-minutes.", "Of these, the runs added for the analysis of the Fermi level used 13 vCPU-minutes."]}}